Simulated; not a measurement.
{"formula": "Ca2PdF6", "space_group": "P4_2/mnm", "property": "Bader charges", "method": {"name": "r²SCAN, with Bader's analysis of the density", "program": "our DFT code", "known_error": "In our tests on over 100 crystals, our DFT code's and VASP's mean charges of an element differed by 0.01 e in the median, and by about 0.3 e at most, in perchlorates, where our DFT code's match a calculation with all the electrons."}, "notes": ["A Bader charge is not an oxidation state: in a salt it's usually smaller, and in an alloy it also counts how the atoms share the space.", "Our own script averages the atoms' charges, and gives any maximum of the density on a bond between two like atoms of a non-metal or metalloid to those atoms.", "The remaining notes are on the crystal's structure and ground state.", "r²SCAN can choose the wrong magnetic order, or give one to a crystal that really has none."], "caution": "The crystal's structure or ground state is in some doubt; see the notes after the results.", "values": {"mean_charges_e": {"Ca": 1.69, "Pd": 1.34, "F": -0.79}, "mean_basin_volumes_Å3": {"Ca": 11.9, "Pd": 15.5, "F": 16.4}}, "structure": {"cell": {"a": 5.111, "c": 10.52}, "sites": [["Ca", "4e", 0, 0, 0.334], ["Pd", "2a", 0, 0, 0], ["F", "4f", 0.3013, 0.3013, 0], ["F", "8j", 0.3096, 0.3096, 0.337]], "relaxed_in": "r²SCAN", "starting_structure": "a calculated one from the Alexandria database"}, "ground_state": {"method": "r²SCAN", "program": "our DFT code", "energy_above_hull_meV_per_atom": 69, "magnetic_order": "antiferromagnetic"}, "notes_on_the_results": {"notes": ["The remaining notes are on the crystal's structure and ground state.", "Another structure of this formula, one built by analogy with a form of Ba₂PdF₆, in space group Cmce, lies 59 meV per atom below the crystal.", "Without a U, the gap in r²SCAN of a compound with moments on an open d shell can be several times too narrow."]}, "run_times": {"this_property": ["Our DFT code, r²SCAN single point with Bader charges (36 atoms, 72 k-points, spin-polarised): 77 s on 16 vCPUs (AMD EPYC)."]}}